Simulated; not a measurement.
{"formula": "Ca4AuAl", "space_group": "P2_1/m", "property": "relaxed structure and formation energy", "method": {"name": "r²SCAN", "program": "our DFT code", "known_error": "On alloys and other crystals with few anions or none in our tests, it missed measured formation enthalpies by 0.05 eV per atom and volumes by 1.5% on average. Its competing phases and elements may have used any of our builds. Put on one zero, their energies agreed within 0.13 meV per atom in nine of ten, but about one magnetic run in fifty ended in another state."}, "notes": ["A learned potential took the relaxation's first steps, and DFT finished it. No distortion of lower symmetry was looked for, except any that an order of spins or orbitals brings, so the crystal may be unstable against one.", "The values with spin–orbit coupling rest on a further run, with no atom moved. All the others leave it out.", "The hull is built from a list of measured and predicted phases of these elements, in the same method. Most of those were relaxed by a learned potential and then loosely by DFT, which in a few left the potential's cell as it was.", "In our tests the cohesive energies of 22 transition metals missed by 0.4 eV per atom on average, and a compound carries its elements' errors in proportion.", "The states at the Fermi level are averaged over about 0.1 eV.", "A label such as Ca1 counts that element's sites, in the structure's order.", "The formation energy is relative to fcc Ca, fcc Au and fcc Al.", "Our list of phases has no other structure of this formula, so none was compared."], "structure": {"cell": {"a": 5.693, "b": 7.37, "c": 8.748, "beta": 100.66}, "sites": [["Ca", "2e", 0.1495, 0.25, 0.0677], ["Ca", "2e", 0.7812, 0.25, 0.6259], ["Ca", "4f", 0.3213, 0.5135, 0.7396], ["Au", "2e", 0.6305, 0.25, 0.9568], ["Al", "2e", 0.2287, 0.25, 0.4279]], "relaxed_in": "r²SCAN", "before_relaxation": {"source": "a calculated one from the Alexandria database", "space_group": "P2_1/m", "cell": {"a": 5.731, "b": 7.188, "c": 8.865, "beta": 99.46}, "sites": [["Ca", "2e", 0.158, 0.25, 0.0705], ["Ca", "2e", 0.7823, 0.25, 0.6242], ["Ca", "4f", 0.3168, 0.5115, 0.7375], ["Au", "2e", 0.6409, 0.25, 0.9561], ["Al", "2e", 0.23, 0.25, 0.427]]}}, "values": {"formation_energy_eV_per_atom": -0.36, "energy_above_hull_meV_per_atom": 75, "cohesive_energy_eV_per_atom": 2.92, "band_gap_eV": 0.0, "states_at_fermi_level_per_eV_per_atom": 0.68, "unenhanced_sommerfeld_coefficient_mJ_per_K2_per_mol_of_atoms": 1.6, "density_g_per_cm3": 3.54, "volume_Å3_per_atom": 30.06, "magnetic_order": "none", "formation_energy_with_spin_orbit_eV_per_atom": -0.368, "band_gap_with_spin_orbit_eV": 0.0, "states_at_fermi_level_with_spin_orbit_per_eV_per_atom": 0.62, "dimensions_of_bonding": 3, "is_polar": false, "nearest_neighbours_Å": {"Ca–Au": 2.93, "Ca–Al": 3.1}, "neighbours": {"Ca1": "2 Au at 2.93 and 3.07 Å, 1 Al at 3.10 Å and 9 Ca at 3.62 to 4.14 Å [2 more Au at 3.91 Å]", "Ca2": "1 Au at 3.17 Å, 4 Al (1 at 3.30, 1 at 3.34 and 2 at 3.71 Å) and 7 Ca at 3.55 to 4.04 Å", "Ca3": "2 Au at 3.04 and 3.15 Å, 3 Al (1 at 3.31, 1 at 3.62 and 1 at 3.65 Å) and 8 Ca at 3.49 to 3.88 Å", "Au": "7 Ca at 2.93 to 3.17 Å", "Al": "11 Ca at 3.10 to 3.71 Å"}, "lowest_mixture_of_other_formulas": [{"formula": "Ca5Au2", "space_group": "C2/c", "share_of_atoms": 0.583, "formation_energy_eV_per_atom": -0.573, "structure_is_from": "the Materials Project"}, {"formula": "Ca8Al3", "space_group": "P-1", "share_of_atoms": 0.229, "formation_energy_eV_per_atom": -0.185, "structure_is_from": "the Materials Project"}, {"formula": "Ca4Al5", "space_group": "P6_3/mmc", "share_of_atoms": 0.188, "formation_energy_eV_per_atom": -0.315, "structure_is_by_analogy": true}], "energy_above_that_mixture_meV_per_atom": 75}, "repeats": [{"of": "relaxation and ground state", "report": ["VASP relaxed Ca₄AuAl again in r²SCAN, from our DFT code's structure but with its own starting spins, with VASP's own PAW files and energies of the elements. Our DFT code's values are in brackets.", "It has space group P2_1/m, with a = 5.682 Å (5.693 Å), b = 7.364 Å (7.370 Å), c = 8.741 Å (8.748 Å), β = 100.37° (100.66°), and no atom shifted by more than 0.010 Å within the cell.", "Formation energy: −0.361 eV per atom (−0.360).", "Volume: 29.98 Å³ per atom (30.06).", "Gap: 0.00 eV (0.00)."], "run_times": {"this_calculation": ["The learned potential PET-OMat, finite-difference Hessian to precondition DFT's relaxation, 2 runs (12 atoms): 14 to 16 s each on 4 vCPUs (AMD EPYC)."]}}], "notes_on_the_results": {"notes": ["No moments survive from a start with parallel spins."]}, "run_times": {"relaxation_and_ground_state": ["The learned potential PET-MAD, first guess at the structure, which DFT may not use (12 atoms): 14 s on 4 vCPUs (AMD EPYC).", "Our DFT code, r²SCAN single point, 2 runs (12 atoms): 24 s (90 k-points, light settings) and 51 s (24 k-points, spin-polarised) on 4 vCPUs.", "Our DFT code, r²SCAN single point, 2 runs (12 atoms): 7 s (90 k-points, spin-polarised, light settings) and 14 s (270 k-points) on 16 vCPUs (AMD EPYC).", "Our DFT code, r²SCAN relaxation (12 atoms, 112 k-points, 4 steps): 9 s on 16 vCPUs (AMD EPYC).", "Our DFT code, r²SCAN single point with band energies (12 atoms, 126 k-points, bands at 208 k-points): 14 s on 16 vCPUs (AMD EPYC).", "Our DFT code, r²SCAN single point with density of states (12 atoms, 60 k-points, 480-point k-mesh for the density of states): 12 s on 16 vCPUs (AMD EPYC).", "Our DFT code, r²SCAN+SOC single point with density of states (12 atoms, 60 k-points, 480-point k-mesh for the density of states): 35 s on 16 vCPUs (AMD EPYC).", "Together these used 30 vCPU-minutes."]}}